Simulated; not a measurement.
{"formula": "Ba3MgTa2O9", "space_group": "P-3m1", "property": "point defect", "of": {"defect": "Ba vacancy", "site": ["Ba", "2d", "1/3", "2/3", 0.3363]}, "method": {"name": "r²SCAN supercell at one k-point, searched from several starting structures in PBEsol, corrected for its size, and set against HSE06's band edges", "program": "VASP 6.6.1, with our DFT code for the band edges and the permittivity, and pydefect 0.10.1 for the correction", "known_error": "This sort of defect wasn't checked systematically, but donors' levels deeper than 0.1 eV were 0.4 eV from measured ones on average, and anion vacancies' 0.6 eV, and localised holes were up to 0.8 eV too deep; formation energies were 0.5 eV off for Schottky and Frenkel pairs, nearly all in halides, and a like calculation of neutral oxygen vacancies was 0.8 eV off."}, "notes": ["At a charge of 0 or above, the vacancy's holes can bond the anions around it in many ways. So further starting structures brought those anions together, or moved one towards the empty site. The most promising new structures, if any, were also relaxed in r²SCAN, and count where it finds them clearly lower. A still lower one isn't ruled out.", "Only the nearest neighbours are listed, so longer bonds may be left out. In such a compound of Ta, HSE06's gap may be too wide as well as too narrow, and the levels' depths err with it. The edges' error also passes into the formation energies of charged states, and of those with a shallow or localised carrier.", "The remaining notes are on the crystal's structure and ground state.", "In a wide-gap oxide of Ti, V, Nb, Ta, Mo or W, the gap in r²SCAN is typically 0 to 15% below the measured edge of absorption, by our tests."], "caution": "Some of these results are doubtful; see the notes after them.", "structure": {"cell": {"a": 5.781, "c": 7.103}, "sites": [["Ba", "1a", 0, 0, 0], ["Ba", "2d", "1/3", "2/3", 0.3363], ["Mg", "1b", 0, 0, 0.5], ["Ta", "2d", "1/3", "2/3", 0.823], ["O", "3e", 0.5, 0, 0], ["O", "6i", 0.1719, 0.8281, 0.6752]], "relaxed_in": "r²SCAN", "starting_structure": "a measured one from the Crystallography Open Database"}, "values": {"host_band_gap_eV": 4.86, "stable_charges": [2, -1, -2], "further_charges_may_be_stable": true, "transition_levels": [{"charges": "+2/-1", "above_valence_band_eV": 0.35, "below_conduction_band_eV": 4.5}, {"charges": "-1/-2", "above_valence_band_eV": 0.88, "below_conduction_band_eV": 3.98, "kind": "hole localised at the defect"}], "formation_energy_with_fermi_level_at_valence_band_top_eV": {"+2": 3.31, "0": 4.17, "-1": 4.37, "-2": 5.25}, "formation_energy_with_fermi_level_in_mid_gap_eV": 0.39, "growth_for_these_energies": {"favours_the_defect": "most", "chemical_potentials_from_elements_at_0_K_eV": {"Ba": -5.96}, "in_equilibrium_with": ["O₂ gas at 1000 K and 1 bar", "solid BaTa₂O₆ (structure by analogy)", "solid Mg₄Ta₂O₉ from the Materials Project"]}, "opposite_growth": {"chemical_potentials_from_elements_at_0_K_eV": {"Ba": -0.09}, "in_equilibrium_with": ["elemental Ta", "solid MgO from the Materials Project", "solid BaO from the Materials Project"], "adds_to_formation_energy_eV": 5.88}, "unpaired_electrons": {"+2": 0, "-1": 1, "-2": 0}, "capture_of_a_carrier": {"charge_before": -1, "captures": "electron", "zero_phonon_line_eV": 3.98, "relaxation_energy_eV": 1.26, "mean_phonon_energy_meV": 52, "huang_rhys_factor": 24.2, "classical_barrier_to_nonradiative_capture_eV": 1.47, "emission_peak_if_radiative_eV": 2.72, "emission_width_at_300_K_eV": 0.69}}, "ground_state": {"method": "r²SCAN", "program": "our DFT code", "energy_above_hull_meV_per_atom": 0, "magnetic_order": "none"}, "notes_on_the_results": {"notes": ["Charges from +2 to −2 were calculated, in a supercell of 90 atoms whose images lie 10.0 Å apart. There, at one mean-value k-point, away from Γ, VASP relaxed 31 defect structures with PBEsol, and then, with r²SCAN, the best at each charge that the defect held. A relaxation stops, often at its first step in the second functional, once it is predicted to gain under 4 meV more in the first or 8 meV in the second, and that gain is counted. One that runs out of steps may have up to 50 meV left. The size correction (after Kumagai and Oba) uses a static permittivity of 23 to 30 by axis. Of two sites it is on the one that is lowest at a charge of −2, by 0.33 eV in PBEsol. Its other charges were started only there, and on another site its levels may differ.", "Aligned by the mean electrostatic potential, HSE06's valence-band top lies 0.75 eV below r²SCAN's, and its conduction-band bottom 0.28 eV above r²SCAN's, whose gap is 3.83 eV with the supercell's settings. These values leave out spin–orbit coupling, which narrows the ground state's gap by 0.09 eV. Unless it is said below, a deep level stays put while those edges move, so its depth changes by that edge's shift.", "The level (+2/−1) is where those two charges cross, but the charge +1 may be stable between them, since its electron might trap itself in so polar a crystal, and no distortion that would trap it was calculated. Whatever that state's energy, the charges +2 and 0 cross 0.43 eV above the valence-band top and 4.42 eV below the conduction-band bottom. At the level (−1/−2) the hole is localised on a single O (one with 3 Ba, 1 Mg and 1 Ta neighbours). Its energy is taken from the orbital that it empties, in the distorted cell with that orbital filled, since r²SCAN would spread it out, and moves with the valence-band top from r²SCAN to HSE06.", "At a charge of −2, its 12 nearest O (at first 2.90 Å away) move about 0.05 Å outwards, and its 4 nearest Ta (at first 3.46 to 3.52 Å away) move about 0.05 Å inwards. At a charge of +2, one O atom nearby moves 1.5 Å, and then has 1 O at 1.51 Å, while one other O atom moves 1.4 Å, and 4 atoms have between them formed 2 O–O bonds of 1.51 Å. At a charge of −1 the defect has the localised hole. 69% of its orbital is on one O, with 16% on another O nearby. The first O's bond to Ta, of 1.90 Å, lengthens by 0.18 Å, its bond to Mg, of 2.08 Å, lengthens by 0.04 Å, and its 3 bonds to Ba, of 2.82 to 2.85 Å, change by between −0.01 and +0.09 Å.", "At a charge of 0 it or the atoms near it can rearrange, but the best such structure that was found misses being stable by 0.16 eV where it comes nearest: one O atom nearby moves 1.4 Å, and then has 1 O at 1.52 Å.", "At a charge of −1 the defect can capture an electron from the conduction-band bottom, which frees 3.98 eV. The atoms then move, by 3.0 amu^½ Å in mass-weighted distance, and give 1.26 eV to phonons, so the emission peaks at 2.72 eV. Of that relaxation, 0.35 eV is the correction for the cell's size, mostly for the ions' polarisation beyond it. The motion and its forces are only those within the cell. By the forces that set off that motion, the phonons' mean energy is 52 meV, and so the Huang–Rhys factor is 24. That makes the band 0.60 eV wide at half its height in the cold, and 0.69 eV at 300 K. The two states' parabolas cross 1.5 eV up, which is the classical barrier to capture without light. Any error in HSE06's gap passes into these energies. Stiff modes rule the phonons' mean energy, so the Huang–Rhys factor is a lower bound. In our tests in GaN, this method's emission peaks were 0.15 to 0.9 eV too low.", "These further numbers aren't settled. With a calculated band mass of 0.73 free-electron masses, a hydrogen-like model would bind the electron at a charge of +1 by roughly 0.052 eV.", "With the Fermi level at the valence-band top, Mg on Ba's site and a distant vacancy of Mg together cost 1.3 eV less, so there this vacancy may turn into such a pair. By this method a hole also traps itself in the perfect crystal, by 0.50 eV, so no more than the rest of its depth binds it to the defect.", "O₂ is taken as no richer than at 1000 K and 1 bar, and all else is at 0 K. With the Fermi level less than 2.23 eV below the conduction-band bottom its energy is below zero, so it would form until it had pushed the Fermi level back."]}, "run_times": {"this_property": ["Our DFT code, r²SCAN single point (15 atoms, 4×4×4 k-mesh): 9 s on 4 vCPUs (AMD EPYC).", "Our DFT code, HSE06 single point with band energies (15 atoms, 36 k-points, bands at 1 k-point): 26 s on 16 vCPUs (AMD EPYC).", "Our DFT code, r²SCAN single point with band energies (15 atoms, 100 k-points, bands at 4 k-points): 12 s on 4 vCPUs (AMD EPYC).", "Our DFT code, r²SCAN DFPT Γ-point phonons, permittivity and Born charges with their ground state (15 atoms, 4×4×4 k-mesh, further k-points of its own for the field's response): 30 s on 16 vCPUs (AMD EPYC).", "pydefect, finite-size charge corrections, 26 runs: 2 to 10 s each on 4 vCPUs, summing to 74 s.", "Its runs, timed or not, include those on the perfect crystal, and any on an element, but not those behind its hull of competing phases."]}}